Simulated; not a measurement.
{"reaction": "AlH3(NH2Me) → AlH3 + MeNH2", "what": "Loss of NH2Me from trihydrido(methylamine)aluminium as a neutral molecule, in the gas", "ligands": {"NH2Me": "methylamine"}, "about": "Each species is calculated as one uncharged molecule in vacuum, in its lowest form found, whatever its form in a real solid, liquid or vapour. Molecules are chosen to fill series, and some have never been made.", "series": ["Loss of NH2Me from MH3(NH2Me) as a neutral molecule, in the gas", "Loss of L from AlH3L as a neutral molecule, in the gas", "Loss of NH2Me from Al(NH2Me)Z3 as a neutral molecule, in the gas"], "method": {"program": "The DFT code, in Gaussian basis sets, with all electrons and scalar relativity (X2C).", "structures": "Shapes, conformers and spins were searched with the learned potential OrbMol-v2. The lowest few of each spin were then relaxed in PBE0-D3(BJ), which also gave the harmonic vibrations. That used x2c-TZVPPall on C and H, and the energies' basis on other atoms.", "energies": "Single points on those structures, each with a search for lower electronic states, in x2c-TZVPPall (quadruple zeta from K on) with added diffuse functions, and with no counterpoise correction. Open shells are unrestricted, and so is a singlet where that lowers it. Each species has the spin that is lowest in ωB97M-V, which is the main method. ωB97M(2) is a double hybrid.", "CCSD(T)": "On restricted Hartree–Fock orbitals, in x2c-TZVPPall, plus MP2's change on going to x2c-QZVPPall with added diffuse functions. Hf to Hg instead have cc-pwCVTZ-PP and cc-pwCVQZ-PP, with core potentials. The valence is correlated, with any shells just under it, and the rest is frozen. It isn't extrapolated to a complete basis.", "thermal_terms": "An ideal gas at 1 bar, of rigid rotors with PBE0-D3(BJ)'s unscaled harmonic vibrations. The entropy of modes under about 100 cm⁻¹ is damped by Grimme's formula. Only one conformer counts, so entropies and free energies of floppy molecules are rough. All the methods share these terms, and the spin–orbit shift.", "charges_and_bond_orders": "Intrinsic charges and spin populations come from the DFT code's own form of intrinsic atomic orbitals, and bond orders are Wiberg–Mayer indices in similar orbitals.", "spin_orbit_coupling": "Only degenerate radicals' first-order lowering is counted, from their PBE0 orbitals, or for a free atom from the DFT code's built-in PBE atom."}, "check_against_measurements": "On 25 measured binding enthalpies of neutral ligands (mostly CO on transition metals, and amines and ethers on group 13), ωB97M-V is off by a mean of 13 kJ/mol (12%), and misses the marks that were set beforehand. Its changes between like molecules are 52% off, and 23 of the 27 clear ones have the right sign. The other methods' mean errors are PBE0-D3(BJ) 14% (a miss), r²SCAN-D4 17% (a miss), ωB97M(2) 27% (a miss), CCSD(T) 9.9% on 18. CCSD(T)'s leaves out 2 cases with a free Cu atom or opposed spins, withheld by a rule made after this check showed that such values can be far off.", "check_of_the_search": "Of 139 random reactions that were searched again, with 2.5 times the effort and other random starts, 0 of 263 species and 2 of 32 saddles came out over 4 kJ/mol lower. The largest fall in a barrier was 41 kJ/mol (13%). The reaction enthalpies moved by a mean of 0.1 kJ/mol (0.04%). That leaves out 1 whose repeat hadn't ended.", "products_less_reactants": {"enthalpy_at_298_K_kJ_per_mol": {"ωB97M-V": 127.3, "PBE0-D3(BJ)": 131.4, "r²SCAN-D4": 134.1, "ωB97M(2)": 127.8, "CCSD(T)": 128.3}, "agreement": "The 5 values agree on its sign. They span 7 kJ/mol, or 5% of ωB97M-V's.", "its_parts_kJ_per_mol": {"ωB97M-V electronic energy": 137.5, "spin–orbit shift": 0.0, "PBE0-D3(BJ) zero-point energy": -14.0, "heating to 298 K": 3.8}, "PBE0-D3(BJ)_entropy_at_298_K_J_per_mol_K": 139, "ωB97M-V_Gibbs_energy_at_1_bar_kJ_per_mol": {"298 K": 86, "500 K": 57, "700 K": 30}, "D3(BJ)_dispersion's_part_of_PBE0's_value_kJ_per_mol": 7.3}, "the_broken_bond_in_PBE0-D3(BJ)": {"ligand": "NH2Me", "distances_Å": {"Al–N": 2.045}, "bond_order": 0.43, "relaxed_force_constant_N_per_m": 119, "ligand's_intrinsic_charge_e": 0.25, "ligand's_Bader_charge_e": 0.02, "electronic_energy_to_part_the_unrelaxed_fragments_kJ_per_mol": 159, "their_relaxation_afterwards_kJ_per_mol": {"the rest": -17, "the ligand": -1}}, "ceilings_on_the_rate": {"method": "A rough ceiling, as no path was searched: the equilibrium constant, times the rate at which the two products would rejoin if every collision of hard spheres 5 Å across did so, and at most kT/h. A barrier to rejoining, a change of spin or the need to line up makes the real rate lower, perhaps by powers of ten. It's the forward rate alone, in the high-pressure limit, so a small molecule at a reactor's pressure can be far slower, and a surface far faster. The rates aren't checked against measurements, and an error of 10 kJ/mol changes one 8-fold at 300 °C. The methods share their entropies, whose error can be tenfold too, and isn't in the spread.", "200 °C": {"log10_of_the_rate_per_s": {"ωB97M-V": 3.2, "PBE0-D3(BJ)": 2.8, "r²SCAN-D4": 2.5, "ωB97M(2)": 3.2, "CCSD(T)": 3.1}, "spread_across_methods_in_powers_of_ten": 0.8, "in_ωB97M-V": {"set_by": "the products' parting", "ΔH_kJ_per_mol": 126, "log10_of_the_prefactor_of_exp(−ΔH/RT)_per_s": 17.2}}, "300 °C": {"log10_of_the_rate_per_s": {"ωB97M-V": 5.6, "PBE0-D3(BJ)": 5.3, "r²SCAN-D4": 5.0, "ωB97M(2)": 5.6, "CCSD(T)": 5.5}, "spread_across_methods_in_powers_of_ten": 0.6, "in_ωB97M-V": {"set_by": "the products' parting", "ΔH_kJ_per_mol": 125, "log10_of_the_prefactor_of_exp(−ΔH/RT)_per_s": 17.0}}, "400 °C": {"log10_of_the_rate_per_s": {"ωB97M-V": 7.3, "PBE0-D3(BJ)": 7.0, "r²SCAN-D4": 6.8, "ωB97M(2)": 7.3, "CCSD(T)": 7.2}, "spread_across_methods_in_powers_of_ten": 0.5, "in_ωB97M-V": {"set_by": "the products' parting", "ΔH_kJ_per_mol": 124, "log10_of_the_prefactor_of_exp(−ΔH/RT)_per_s": 16.9}}}, "species": [{"species": "AlH3(NH2Me)", "name": "trihydrido(methylamine)aluminium", "formula": "CH8AlN", "spin": "singlet", "starts_relaxed": {"by the learned potential": 32, "by DFT, until clearly higher": 1}, "in_PBE0-D3(BJ)": {"bonds_to_the_centre": [{"ligand": "H", "count": 3, "distances_Å": {"Al–H": 1.604}, "bond_order": 0.91, "relaxed_force_constant_N_per_m": 192, "ligand's_intrinsic_charge_e": -0.26}, {"ligand": "NH2Me", "count": 1, "distances_Å": {"Al–N": 2.045}, "bond_order": 0.43, "relaxed_force_constant_N_per_m": 119, "ligand's_intrinsic_charge_e": 0.25}], "angles_degrees": {"H–Al–H": [117, 118], "H–Al–N": [99, 100]}, "centre's_charge_e": {"intrinsic": 0.53, "Bader": 2.27}, "dipole_moment_D": 5.4, "highest_filled_level_eV": -7.39, "orbital_gap_eV": 6.64, "zero_point_energy_kJ_per_mol": 230.8, "entropy_at_298_K_J_per_mol_K": 309, "strongest_harmonic_infrared_bands_[cm⁻¹,km/mol]": [[759, 669], [769, 219], [1037, 64], [1059, 44], [1830, 689]], "atoms_Å": "Al 0.000 0.000 0.000; H -1.211 0.338 -0.996; H 0.674 -1.451 -0.119; H -0.024 0.677 1.454; C 2.768 1.030 -0.166; N 1.476 1.122 -0.863; H 3.081 -0.013 -0.151; H 3.540 1.635 -0.643; H 2.631 1.358 0.863; H 1.161 2.086 -0.895; H 1.574 0.824 -1.828"}}, {"species": "AlH3", "name": "aluminium trihydride", "formula": "H3Al", "spin": "singlet", "starts_relaxed": {"by the learned potential": 16, "by DFT, until clearly higher": 3}, "in_PBE0-D3(BJ)": {"bonds_to_the_centre": [{"ligand": "H", "count": 3, "distances_Å": {"Al–H": 1.584}, "bond_order": 0.93, "relaxed_force_constant_N_per_m": 212, "ligand's_intrinsic_charge_e": -0.23}], "angles_degrees": {"H–Al–H": [120]}, "centre's_charge_e": {"intrinsic": 0.7, "Bader": 2.22}, "dipole_moment_D": 0.0, "highest_filled_level_eV": -8.57, "orbital_gap_eV": 6.8, "zero_point_energy_kJ_per_mol": 48.1, "entropy_at_298_K_J_per_mol_K": 208, "strongest_harmonic_infrared_bands_[cm⁻¹,km/mol]": [[702, 324], [785, 414], [1927, 516]], "atoms_Å": "Al 0.000 0.000 0.000; H 0.311 0.949 -1.230; H 1.128 -0.303 1.071; H -1.438 -0.645 0.160"}}, {"species": "MeNH2", "name": "methylamine", "formula": "CH5N", "smiles": "CN", "spin": "singlet"}], "run_times": ["search over shapes, conformers and spins, with the learned potential OrbMol-v2, 3 runs (4 to 11 atoms): 11 to 39 s each on 4 vCPUs (AMD EPYC, Intel Xeon).", "PBE0-D3(BJ) relaxations and vibrations, in the DFT code, 3 runs (4 to 11 atoms): 18 to 56 s each on 4 vCPUs (AMD EPYC).", "single points in four functionals, with PBE0's charges and bond orders, in the DFT code, 3 runs (4 to 11 atoms): 11 to 55 s each on 4 vCPUs (AMD EPYC).", "CCSD(T) in a triple-zeta basis, and MP2 in a quadruple-zeta one, in the DFT code (11 atoms): 21 s on 8 vCPUs (AMD EPYC).", "CCSD(T) in a triple-zeta basis, and MP2 in a quadruple-zeta one, in the DFT code, 2 runs (4 to 7 atoms): 5 s each on 4 vCPUs (AMD EPYC).", "PBE0-D3(BJ) single points of the two unrelaxed fragments, in the DFT code (4 atoms): 6 s on 4 vCPUs (AMD EPYC)."]}